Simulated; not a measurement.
{"formula": "RbTmO2", "space_group": "R-3m", "property": "point defect", "of": {"defect": "interstitial Rb"}, "method": {"name": "r²SCAN supercell at one k-point, searched from several starting structures in PBEsol, relaxed in VASP, given its energies by single points in our DFT code, corrected for its size, and set against HSE06's band edges", "program": "VASP 6.6.1 for the supercells' structures, with our DFT code for their energies, our DFT code for the band edges and the permittivity, and pydefect 0.10.1 for the correction", "known_error": "This sort of defect wasn't checked systematically, but donors' levels deeper than 0.1 eV were 0.4 eV from measured ones on average, and anion vacancies' 0.6 eV; formation energies were 0.5 eV off for Schottky and Frenkel pairs, nearly all in halides, and a like calculation of neutral oxygen vacancies was 0.8 eV off. All those tests but the oxygen vacancies' had VASP's energies for the supercells, and not our DFT code's. The cells weren't relaxed again in our DFT code, which would usually change the energies only slightly."}, "notes": ["Charges from +1 to −1 were calculated, in a supercell of 48 atoms whose images lie 9.6 Å apart. There, at one mean-value k-point, away from Γ, VASP relaxed six defect structures with PBEsol, and then, with r²SCAN, the best at each charge that the defect held. A relaxation stops, often at its first step in the second functional, once it is predicted to gain under 4 meV more in the first or 8 meV in the second, and that gain is counted. One that runs out of steps may have up to 50 meV left. The size correction (after Kumagai and Oba) uses a static permittivity of 9.8 to 15.9 by axis.", "Aligned by the mean electrostatic potential, HSE06's valence-band top lies 0.73 eV below r²SCAN's, and its conduction-band bottom 0.29 eV above r²SCAN's, whose gap is 4.14 eV with the supercell's settings. The 4f electrons of Tm are held in the core, so any band edge, level or trapping that they would bring is left out. Unless it is said below, a deep level stays put while those edges move, so its depth changes by that edge's shift.", "O₂ is taken as no richer than at 1000 K and 1 bar, and all else is at 0 K.", "Only its likeliest places were calculated, so a lower one may have been missed. Only the nearest neighbours are listed, so longer bonds may be left out. HSE06 often makes so wide a gap too narrow, by a few tenths of an eV or, in the widest, by over 2 eV, so levels may lie further from one edge or both than is given, and one just inside the true gap may be missed. The edges' error also passes into the formation energies of charged states, and of those with a shallow or localised carrier.", "The remaining notes are on the crystal's structure and ground state.", "Tm is calculated as trivalent, with its 4f electrons held in the core, so their moment and levels are left out. Its PAW file is pslibrary's, regenerated with an added f projector that was set by agreement with VASP.", "Tm's empty 4f level may really lie below the conduction band, and narrow the gap.", "The gap in r²SCAN is usually too narrow, unless a real 4f level lies inside it."], "caution": "Some of these results are doubtful; see the notes after them.", "values": {"host_band_gap_eV": 5.16, "stable_charges": [1, 0], "transition_levels": [{"charges": "+1/0", "above_valence_band_eV": 5.12, "below_conduction_band_eV": 0.04, "kind": "shallow donor"}], "formation_energy_with_fermi_level_at_valence_band_top_eV": {"+1": 1.56, "0": 6.68}, "formation_energy_with_fermi_level_in_mid_gap_eV": 4.14, "growth_for_these_energies": {"favours_the_defect": "most", "chemical_potentials_from_elements_at_0_K_eV": {"Rb": 0.0}, "in_equilibrium_with": ["elemental Rb"]}, "opposite_growth": {"chemical_potentials_from_elements_at_0_K_eV": {"Rb": -1.56}, "in_equilibrium_with": ["O₂ gas at 1000 K and 1 bar", "solid Tm₂O₃ from the Materials Project"], "adds_to_formation_energy_eV": 1.56}}, "structure": {"cell": {"a": 3.413, "c": 19.455}, "sites": [["Rb", "3a", 0, 0, 0], ["Tm", "3b", 0, 0, 0.5], ["O", "6c", 0, 0, 0.2244]], "relaxed_in": "r²SCAN", "starting_structure": "a measured one from the Crystallography Open Database"}, "ground_state": {"method": "r²SCAN", "program": "our DFT code", "energy_above_hull_meV_per_atom": 0, "magnetic_order_without_4f_moments": "none"}, "notes_on_the_results": {"notes": ["The formation energies and levels are from single points in our DFT code with r²SCAN, at the same k-point, on the structures that VASP relaxed: the perfect cell's and the defect's at charges of +1 and 0. The elements' energies are our DFT code's too, as the chemical potentials are. The structures, the spins, the orbitals that decide which states count and the band masses are VASP's. So are r²SCAN's own gap and band edges above. Our DFT code holds the 4f electrons of Tm in the core too, with an f projector that was set by agreement with VASP.", "The level (+1/0) is shallow: no deeper state of its electron was found by a search that began in PBEsol, and a hydrogen-like model with a calculated band mass of 0.56 free-electron masses binds it by roughly 0.041 eV.", "At a charge of +1, it has 4 O at 2.53 to 2.67 Å, 3 Rb at 2.75 to 2.79 Å and 1 Tm at 2.92 Å, and 3 Rb atoms have moved 0.6 to 0.8 Å away from it.", "Another form of this crystal is 2 meV per atom lower, so this one may be unstable to a distortion that this supercell can't hold."]}, "run_times": {"this_property": ["Our DFT code, r²SCAN single point (4 atoms, 196 k-points): 5 s on 4 vCPUs (Intel Xeon).", "Our DFT code, HSE06 single point with band energies (4 atoms, 100 k-points, bands at 1 k-point): 30 s on 16 vCPUs (Intel Xeon).", "Our DFT code, r²SCAN single point with band energies (4 atoms, 432 k-points, bands at 4 k-points): 6 s on 4 vCPUs (Intel Xeon).", "Our DFT code, r²SCAN DFPT Γ-point phonons, permittivity and Born charges with their ground state (4 atoms, 196 k-points, 256-point k-mesh for the field's response in a reduced basis, 672-point k-mesh for the sum of the electric susceptibility): 2.7 min on 4 vCPUs (Intel Xeon).", "pydefect, finite-size charge corrections, 6 runs: 2 to 3 s each on 4 vCPUs (AMD EPYC), summing to 13 s.", "Our DFT code, r²SCAN single point, 3 runs (1 k-point): from 9 s (49 atoms, spin-polarised) to 14 s (48 atoms) on 16 vCPUs (Intel Xeon), summing to 36 s.", "Its runs, timed or not, include those on the perfect crystal, and any on an element, but not those behind its hull of competing phases."]}}